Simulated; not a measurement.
{"material": "amorphous Ge₃₂As₇Se₆₁", "family": "infrared chalcogenide glasses", "design": {"base": "Se", "second": "Ge", "second_percent": 32, "third": "As", "third_percent": 7, "fourth": null, "fourth_percent": 0}, "nominal_atomic_percent": {"As": 7.0, "Ge": 32.0, "Se": 61.0}, "method": "One cell of this glass, which learned potentials quenched from the melt and DFT then relaxed. One cell's values scatter about the glass's. The melts were cooled under a load, which was chosen to bring six trial glasses near their measured densities. So fast a quench leaves more disorder than a real glass has, and the composition may really crystallise or unmix. VASP then calculated the cells in r²SCAN+rVV10 at one k-point, without spin. A cell counts as relaxed if no force is over 0.15 eV/Å. A learned potential proposes how the ions follow a strain or a field, and directions in which it slides are pinned. That can leave one cell's modulus a fifth too high. The moduli are Voigt's averages, an upper bound. Neighbours are counted within 0.4 Å of the sum of their covalent radii but not across four-membered rings, and their means are over the atoms. The mean bond length averages each kind of bond's median. The formation energy is from the elements' crystals and molecules, whose runs had their own cutoff and k-meshes, with no correction. The electrons' responses are plain r²SCAN's. The spectrum is of independent electrons on a finer mesh, with the empty bands raised by HSE06's shift. Tauc's line is fitted where α is 100,000 to 400,000 per cm. The index is at 1550 nm, from that spectrum alone. The index leaves out the defects' absorption, below the Tauc gap or under 0.25 eV in r²SCAN. A nearly gapless cell's index can be a fifth from the others'.", "check_against_measurements": {"summary": "Against measurements on chalcogenide films and glasses, this method's mean error, and its root-mean-square error in a change, were: density 3% low and 4% (32 cases, and 1 with no value); Young's modulus 14% low and 20% (32 cases); index 7% high and 11% (18 cases); dielectric constant κ 4% high and 24% (8 cases, and 2 with no value); Tauc gap 22% low and 29% (27 cases). Over amorphous materials of all sorts, they were 1% high and 2% for 50 bond lengths, and 1% high and 13% for 53 coordination numbers. Between like materials the Tauc gap did no better than predicting no change. There were too few cases to judge dielectric constant κ. No formation energy or thermal conductivity was compared.", "properties": {"density": {"bar": "met", "least_change_taken_as_resolved": "10%"}, "Young's modulus": {"bar": "missed, with an error in a change of 20%, against a bar of 13% and 44% for predicting no change", "least_change_taken_as_resolved": "22%"}, "refractive index": {"bar": "missed, with an error in a change of 11%, against a bar of 3.5% and 22% for predicting no change", "least_change_taken_as_resolved": "13%"}, "mean bond length": {"bar": "missed, with an error in a change of 2.7% among films, against a bar of 2% and 22% for predicting no change", "least_change_taken_as_resolved": "4%"}, "mean coordination number": {"bar": "missed, with an error in a change of 13% (15% among films), against a bar of 10% and 69% for predicting no change", "least_change_taken_as_resolved": "17%"}}, "failed": {"Tauc gap, between like materials": "an error in a change of 29%, against a bar of 9% and 24% for predicting no change"}}, "atoms_in_the_cell": {"As": 6, "Ge": 32, "Se": 61}, "density_g_per_cm3": 4.21, "youngs_modulus_gpa": 18.368, "mean_coordination": 2.667, "mean_bond_length_angstrom": 2.39, "formation_energy_ev_per_atom": -0.186, "static_dielectric_constant": 9.821, "refractive_index": 2.573, "tauc_gap_ev": 1.699, "bulk_modulus_gpa": 14.202, "shear_modulus_gpa": 7.15, "electronic_dielectric_constant": 6.392, "hse06_gap_between_levels_at_gamma_ev": 1.251, "failures": [], "structure_from_the_learned_potential": {"cubic_cell_side_angstrom": 14.375, "positions_angstrom": {"As": [[13.382, 12.314, 8.814], [14.028, 11.023, 2.531], [9.013, 1.298, 8.122], [10.349, 13.915, 14.074], [9.425, 7.223, 5.222], [13.664, 3.8, 6.608]], "Ge": [[3.946, 11.458, 1.303], [13.057, 1.89, 13.672], [8.718, 2.09, 1.963], [4.268, 5.417, 0.38], [9.553, 8.991, 1.491], [5.934, 9.75, 7.882], [8.89, 7.396, 8.773], [5.432, 4.09, 7.067], [3.848, 7.729, 13.862], [7.969, 9.24, 4.822], [12.843, 12.997, 5.544], [7.906, 2.615, 4.82], [2.588, 3.622, 6.012], [4.469, 12.508, 9.381], [10.095, 8.36, 12.137], [2.172, 7.648, 12.055], [9.739, 1.715, 12.982], [7.381, 6.697, 13.965], [1.005, 4.811, 14.075], [6.4, 13.728, 0.182], [5.617, 8.236, 2.199], [11.537, 7.712, 3.978], [11.526, 1.178, 7.737], [5.8, 0.716, 7.826], [1.269, 12.631, 3.524], [1.076, 13.704, 0.337], [13.586, 9.463, 10.913], [2.221, 5.9, 3.136], [14.113, 7.004, 5.448], [6.519, 5.76, 10.28], [7.256, 14.306, 11.005], [2.432, 9.678, 9.086]], "Se": [[0.957, 5.601, 11.831], [9.554, 3.419, 0.244], [5.704, 8.633, 4.576], [0.816, 12.778, 5.848], [2.973, 9.233, 1.206], [11.592, 11.907, 7.244], [8.829, 5.201, 9.481], [3.742, 5.642, 6.48], [3.413, 7.77, 10.064], [2.934, 3.49, 0.021], [5.381, 3.728, 9.367], [14.334, 5.937, 7.533], [9.397, 6.23, 12.868], [8.081, 0.526, 6.0], [11.677, 2.354, 11.795], [8.957, 9.254, 10.284], [4.882, 0.163, 10.592], [1.183, 2.549, 7.545], [3.668, 9.729, 7.031], [0.887, 9.554, 12.592], [1.041, 6.658, 1.197], [12.273, 7.585, 11.598], [6.583, 7.407, 8.007], [4.559, 2.192, 5.858], [10.538, 7.978, 7.192], [13.01, 0.252, 9.358], [4.604, 5.724, 2.756], [4.558, 13.129, 7.126], [7.533, 4.556, 6.072], [6.542, 2.209, 2.906], [0.13, 9.126, 8.704], [1.101, 0.387, 2.441], [13.407, 3.871, 0.537], [5.999, 8.392, 13.032], [12.736, 5.659, 4.069], [7.734, 10.754, 6.66], [7.584, 12.672, 12.621], [13.926, 11.878, 0.306], [0.661, 0.821, 12.902], [3.217, 12.926, 13.965], [8.447, 13.542, 9.065], [11.923, 3.491, 8.218], [8.124, 7.055, 1.889], [12.036, 0.633, 1.013], [8.783, 14.069, 1.51], [6.26, 11.44, 1.19], [1.481, 3.773, 3.888], [7.854, 2.136, 11.586], [12.372, 11.492, 10.869], [12.967, 9.075, 5.325], [11.747, 8.235, 1.678], [3.529, 11.956, 3.585], [6.309, 4.606, 13.924], [9.966, 3.006, 3.744], [2.383, 11.78, 10.204], [9.499, 10.054, 13.748], [1.838, 7.728, 4.542], [12.129, 12.218, 3.429], [12.193, 0.897, 5.467], [8.964, 10.616, 3.121], [6.065, 10.845, 9.981]]}}, "structure_relaxed_by_dft": {"cubic_cell_side_angstrom": 14.413, "positions_angstrom": {"As": [[13.422, 12.269, 8.973], [14.086, 11.042, 2.633], [9.058, 1.245, 8.187], [10.297, 13.945, 14.086], [9.465, 7.29, 5.043], [13.699, 3.795, 6.589]], "Ge": [[3.946, 11.528, 1.312], [13.062, 1.858, 13.714], [8.731, 2.125, 2.011], [4.257, 5.509, 0.398], [9.603, 8.982, 1.374], [5.977, 9.989, 7.458], [8.894, 7.312, 8.648], [5.512, 4.072, 7.169], [3.816, 7.796, 13.892], [8.215, 9.462, 4.796], [12.864, 13.018, 5.634], [7.967, 2.625, 4.912], [2.659, 3.643, 6.013], [4.476, 12.36, 9.402], [10.066, 8.301, 12.061], [2.141, 7.715, 12.08], [9.694, 1.708, 13.002], [7.361, 6.737, 13.97], [0.97, 4.854, 14.159], [6.435, 13.835, 0.241], [5.713, 8.372, 2.254], [11.634, 7.748, 3.934], [11.574, 1.132, 7.796], [5.799, 0.58, 7.887], [1.243, 12.693, 3.596], [1.066, 13.757, 0.383], [13.495, 9.458, 11.064], [2.234, 5.945, 3.161], [14.213, 7.052, 5.469], [6.598, 5.85, 10.209], [7.231, 14.291, 11.02], [2.219, 9.747, 9.04]], "Se": [[0.991, 5.608, 11.912], [9.477, 3.416, 0.223], [5.863, 8.997, 4.571], [0.8, 12.817, 5.918], [3.025, 9.282, 1.278], [11.638, 11.926, 7.363], [8.945, 5.17, 9.523], [3.836, 5.639, 6.537], [3.309, 7.879, 10.064], [2.919, 3.566, 0.134], [5.438, 3.729, 9.461], [14.342, 5.943, 7.549], [9.318, 6.195, 12.816], [8.219, 0.511, 6.027], [11.669, 2.321, 11.839], [9.061, 9.207, 10.154], [4.876, 0.093, 10.523], [1.196, 2.531, 7.475], [3.121, 9.807, 6.97], [0.819, 9.568, 12.7], [1.023, 6.703, 1.235], [12.281, 7.55, 11.819], [6.611, 7.367, 7.978], [4.612, 2.176, 5.954], [10.583, 7.849, 7.081], [13.149, 0.237, 9.339], [4.625, 5.843, 2.768], [4.576, 13.037, 7.131], [7.611, 4.567, 6.166], [6.572, 2.173, 3.01], [14.31, 9.138, 8.86], [1.087, 0.406, 2.487], [13.43, 3.833, 0.559], [5.978, 8.467, 13.082], [12.886, 5.716, 4.025], [8.369, 10.874, 6.618], [7.579, 12.733, 12.712], [14.016, 11.879, 0.398], [0.625, 0.78, 12.942], [3.205, 12.993, 14.019], [8.454, 13.507, 9.104], [11.99, 3.461, 8.234], [8.135, 7.084, 1.851], [12.016, 0.615, 1.007], [8.809, 14.123, 1.555], [6.274, 11.567, 1.297], [1.536, 3.794, 3.901], [7.848, 2.111, 11.548], [12.289, 11.508, 11.014], [13.052, 9.12, 5.308], [11.795, 8.196, 1.603], [3.49, 11.972, 3.603], [6.265, 4.651, 13.967], [9.996, 3.072, 3.758], [2.335, 11.816, 10.253], [9.469, 9.996, 13.654], [1.958, 7.713, 4.656], [12.156, 12.218, 3.523], [12.157, 0.862, 5.509], [9.093, 10.681, 2.905], [6.114, 10.793, 9.886]]}}, "run_times": ["melt and quench on a learned NEP in LAMMPS, and an anneal on PET-MAD-S 1.6, 6 runs (96 to 101 atoms): 981 to 1,167 s each on 4 vCPUs (AMD EPYC).", "r²SCAN+rVV10 relaxation in VASP, 6 runs (96 to 101 atoms): 564 to 1,527 s each on 16 vCPUs (AMD EPYC, Intel Xeon).", "r²SCAN response to a field in VASP, 4 runs (96 to 101 atoms): 1,035 to 2,785 s each on 16 vCPUs (AMD EPYC, Intel Xeon).", "r²SCAN+rVV10 force constants in VASP, 4 runs (96 to 101 atoms): 397 to 857 s each on 16 vCPUs (Intel Xeon).", "r²SCAN+rVV10 elastic constants in VASP, 6 runs (96 to 101 atoms): 671 to 1,876 s each on 16 vCPUs (AMD EPYC, Intel Xeon).", "HSE06 levels in VASP, 4 runs (96 to 101 atoms): 139 to 244 s each on 16 vCPUs (AMD EPYC, Intel Xeon).", "r²SCAN optical spectrum in VASP, 4 runs (96 to 101 atoms): 354 to 912 s each on 16 vCPUs (AMD EPYC, Intel Xeon)."]}